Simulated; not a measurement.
{"material": "amorphous SiO₂/largely crystalline HfO₂ with an oxide layer of 75% Tc and 25% Na", "family": "dipole layers between amorphous silica and largely crystalline hafnia", "design": {"dopant": "Na", "codopant": "Tc", "share": 75}, "added_cations_1e14_per_cm2": {"Na": 1.81, "Tc": 5.44}, "method": "Learned potentials made this structure. NEP89 quenched the two films, and PET-MAD relaxed them, and then, with every mass set to 25 u, melted the middle of the stack at 5000 K, held it at 3200 K for 4.5 ps, cooled it to 1400 K in 9 ps and then to 100 K, and relaxed it. r²SCAN at 500 eV (PAW, Γ point, dipole correction) then relaxed it for up to 12 steps, towards 0.12 eV/Å. Atoms tagged 0 stayed where the potentials put them, and those tagged 2 moved as one body. The undoped stacks' and crystalline oxides' values were calculated beforehand in the DFT code, with the same PAW files. A threshold shift is the vacuum step of a blank, which is the same stack with a layer of HfO₂, less this stack's. In trials with Tc alone, no chain of bonds joined the silica to the hafnia in 8 of 11 cells. The shift of such a cell is that of two separate faces with the oxide between them, and not of a bonded gate stack.", "check_against_measurements": "This method missed its check: for six elements, differences between mean shifts were 0.32 V off, where 0.25 was allowed and predicting no change gives 0.44. That supports a large change's direction, and not its size. The other quantities are unchecked. No measured shift was compared for Na. No measured shift was compared for Tc.", "limits": "There is no silicon channel, gate metal or fixed charge, and the layer was put at the interface by hand. The potentials have no explicit long-range electrostatics. PET-MAD's energies favour large dipoles more than r²SCAN's do, so it probably exaggerates differences between layers. The slab's free faces can set its gap. The melt's height is fixed by an assumed volume for each oxide, which the added thickness mostly repeats.", "note": "This is one small glass. Its step scatters from glass to glass by 0.6 to 1.2 V, depending on the layer, so only the mean of many is a prediction. A state's shares are as the DFT code divides it among the atoms, and another division would give other shares.", "zero_of_the_shifts": "The blank only adds HfO₂ to HfO₂, which should shift nothing, yet its vacuum step lies 0.26 ± 0.05 V from that of the stack with no layer, for an unknown cause. So the zero of these shifts is unsure by about that much, and those from the blank were mostly more negative than the measured ones.", "r2SCAN": {"vacuum_step_hafnia_less_silica_eV": -1.843, "slab_gap_eV": 0.463, "highest_filled_state_shares": {"O": 0.95, "Si": 0.04, "Hf": 0.0, "Tc": 0.01, "Na": 0.0}, "lowest_empty_state_shares": {"O": 0.48, "Si": 0.0, "Hf": 0.04, "Tc": 0.49, "Na": 0.0}, "threshold_shift_V": -0.161, "largest_force_left_eV_per_angstrom": 0.444, "dopants": {"Na": {"effective_coordination_number": 5.19, "oxygen_bond_angstrom": 2.507, "share_of_its_oxygens_on_Si": 0.58, "share_of_its_oxygens_on_Hf": 0.25}, "Tc": {"effective_coordination_number": 4.14, "oxygen_bond_angstrom": 1.751, "share_of_its_oxygens_on_Si": 0.18, "share_of_its_oxygens_on_Hf": 0.5}}, "Si_O_Si_bridges": 44, "oxygens_on_one_Si": 9, "O_O_bonds": 0}, "structure_from_the_learned_potentials": {"cell_angstrom": [10.5, 10.5, 32.0], "elements": "O O Si O Si Si Si O O O O Si O O O O O O O Si O Si O Si O Si Si O O Si O Si O O O O O Si O O Si O Si Si O O Si O O O O Si Si O O O Si O Si O O O O O O O O Si O Si Si O Hf O O Hf O Hf O O Hf O Hf O O O O O Hf Hf O O Hf O O O O Hf O O Hf O O O O O O O Hf Hf O O O O Hf O Hf O Hf Hf O O Hf Hf Hf O O Hf O O Hf O Hf O O O O Hf O Hf O O O O O O O Tc O O O O Tc O O O Na O Tc O Na Tc O O O Tc O Tc O O O O O O", "tags": "011100011011011010010101011011011011110001000101111110110001100010011101221111111222212112211211212112111122122121222221122211212222211122112121111111111111111111111111111111", "positions_angstrom": [[1.367, 3.552, 9.241], [0.124, 2.875, 11.52], [6.721, 5.19, 9.803], [4.812, 3.11, 12.162], [2.68, 0.043, 7.446], [1.785, 3.06, 7.745], [7.221, 2.867, 6.13], [6.315, 5.489, 13.309], [10.13, 7.987, 11.773], [1.906, 1.447, 7.678], [6.528, 8.705, 11.486], [5.232, 7.357, 11.598], [5.672, 4.278, 8.833], [7.295, 5.782, 15.533], [8.588, 4.204, 23.184], [3.459, 10.0, 8.792], [3.945, 0.606, 12.409], [0.466, 3.497, 6.82], [2.461, 7.602, 8.771], [2.327, 0.754, 12.082], [6.526, 1.433, 5.728], [3.809, 4.484, 12.406], [8.234, 2.994, 7.482], [10.425, 9.405, 11.067], [9.153, 5.465, 6.752], [7.619, 4.846, 12.612], [9.15, 0.978, 16.339], [6.089, 9.77, 6.962], [8.928, 10.194, 11.087], [7.251, 9.943, 10.813], [8.081, 5.749, 9.07], [9.903, 7.065, 13.088], [2.31, 1.646, 10.716], [5.876, 3.805, 6.343], [1.23, 10.056, 11.843], [8.8, 5.941, 12.642], [6.145, 6.485, 10.515], [1.581, 3.091, 10.761], [10.291, 7.312, 8.065], [7.688, 7.738, 7.54], [4.943, 3.433, 7.653], [9.02, 9.885, 16.179], [8.811, 6.591, 7.873], [9.366, 3.856, 6.6], [3.839, 0.305, 6.298], [4.004, 8.255, 10.902], [5.399, 0.698, 6.695], [2.469, 4.161, 11.519], [4.578, 3.225, 15.74], [7.325, 4.28, 11.066], [3.248, 4.61, 13.932], [0.152, 2.392, 13.14], [7.846, 2.013, 13.941], [5.242, 8.067, 8.752], [9.283, 1.478, 13.297], [1.581, 1.6, 13.268], [3.756, 8.474, 9.324], [8.5, 3.417, 5.21], [6.584, 8.789, 8.13], [6.386, 0.886, 11.1], [0.204, 3.679, 14.08], [1.533, 9.385, 7.149], [3.312, 3.668, 7.443], [7.314, 9.8, 9.179], [7.041, 8.315, 15.384], [0.505, 9.265, 9.542], [5.182, 1.82, 7.885], [8.675, 8.36, 15.744], [9.262, 1.701, 17.803], [5.324, 1.531, 12.263], [1.046, 8.33, 8.328], [9.356, 7.981, 14.328], [8.388, 9.554, 25.256], [4.89, 0.49, 26.783], [1.626, 3.438, 16.422], [1.492, 5.01, 14.759], [4.949, 6.894, 22.955], [3.937, 1.569, 20.195], [1.062, 6.03, 16.449], [1.305, 6.895, 22.265], [9.805, 2.585, 22.724], [10.135, 5.422, 24.974], [1.384, 4.303, 25.26], [3.138, 0.166, 24.971], [3.136, 5.413, 24.965], [10.185, 3.9, 21.15], [10.138, 0.171, 24.963], [5.861, 1.785, 20.399], [2.669, 2.375, 22.865], [6.638, 6.889, 26.356], [1.386, 0.488, 26.784], [2.348, 0.09, 20.032], [3.488, 6.53, 19.342], [1.383, 2.93, 26.734], [6.639, 9.464, 20.936], [3.962, 2.523, 18.375], [4.883, 2.932, 26.738], [8.535, 5.232, 21.315], [3.136, 2.888, 24.778], [6.885, 4.043, 21.196], [6.54, 8.312, 22.713], [8.385, 5.742, 26.79], [0.99, 1.453, 22.686], [7.051, 6.645, 21.67], [1.487, 4.102, 23.16], [1.556, 5.775, 19.402], [10.136, 8.145, 24.777], [6.637, 8.143, 24.773], [6.316, 2.379, 22.258], [10.138, 6.892, 26.362], [4.887, 5.74, 26.779], [4.282, 1.382, 22.234], [10.138, 2.895, 24.776], [1.372, 9.112, 23.136], [3.138, 6.887, 26.352], [3.137, 8.139, 24.769], [10.138, 1.638, 26.358], [6.639, 0.17, 24.966], [6.638, 1.636, 26.361], [3.201, 7.866, 22.529], [8.138, 1.597, 22.452], [8.388, 0.488, 26.784], [1.387, 9.553, 25.255], [3.137, 1.636, 26.362], [10.48, 6.38, 18.06], [4.812, 9.317, 23.107], [8.386, 8.184, 26.729], [1.493, 4.905, 21.295], [4.886, 8.181, 26.727], [8.389, 2.93, 26.731], [4.886, 4.299, 25.259], [6.638, 5.418, 24.968], [8.387, 4.305, 25.261], [3.392, 8.144, 18.024], [2.742, 3.175, 20.962], [3.296, 8.234, 20.53], [1.389, 8.182, 26.728], [4.888, 9.553, 25.255], [1.198, 2.287, 18.806], [5.364, 5.399, 21.669], [1.389, 5.741, 26.785], [0.843, 8.421, 18.79], [6.632, 2.891, 24.78], [0.142, 1.537, 15.913], [4.59, 10.371, 18.986], [6.258, 4.016, 17.69], [7.959, 1.706, 15.518], [4.632, 3.762, 17.319], [4.78, 6.597, 15.666], [7.362, 0.155, 18.477], [3.684, 5.21, 17.57], [5.244, 5.787, 19.689], [2.3, 9.377, 18.732], [8.48, 9.016, 23.153], [3.333, 5.832, 21.382], [2.122, 10.379, 17.411], [7.199, 6.104, 18.166], [5.373, 7.657, 13.282], [6.15, 6.792, 14.732], [9.069, 7.4, 16.986], [8.528, 2.26, 10.435], [0.368, 2.766, 17.432], [6.244, 8.211, 18.511], [6.392, 1.427, 13.513], [4.264, 5.925, 11.877], [10.298, 8.17, 22.616], [9.47, 6.626, 22.544], [6.223, 9.728, 19.258], [10.03, 4.28, 17.712], [9.113, 6.0, 19.563], [7.942, 3.552, 13.496], [10.087, 8.92, 21.158], [0.766, 6.376, 13.552], [4.952, 3.897, 23.011]]}, "structure_after_r2SCAN": {"cell_angstrom": [10.5, 10.5, 32.0], "elements": "O O Si O Si Si Si O O O O Si O O O O O O O Si O Si O Si O Si Si O O Si O Si O O O O O Si O O Si O Si Si O O Si O O O O Si Si O O O Si O Si O O O O O O O O Si O Si Si O Hf O O Hf O Hf O O Hf O Hf O O O O O Hf Hf O O Hf O O O O Hf O O Hf O O O O O O O Hf Hf O O O O Hf O Hf O Hf Hf O O Hf Hf Hf O O Hf O O Hf O Hf O O O O Hf O Hf O O O O O O O Tc O O O O Tc O O O Na O Tc O Na Tc O O O Tc O Tc O O O O O O", "tags": "011100011011011010010101011011011011110001000101111110110001100010011101221111111222212112211211212112111122122121222221122211212222211122112121111111111111111111111111111111", "positions_angstrom": [[1.367, 3.552, 9.241], [0.08, 2.866, 11.45], [6.721, 5.174, 9.784], [4.803, 3.005, 12.061], [2.68, 0.043, 7.446], [1.785, 3.06, 7.745], [7.221, 2.867, 6.13], [6.608, 5.971, 13.023], [10.198, 7.84, 11.698], [1.906, 1.447, 7.678], [6.542, 8.596, 11.49], [5.243, 7.267, 11.588], [5.672, 4.278, 8.833], [6.9, 5.653, 15.394], [8.359, 3.415, 22.837], [3.459, 10.0, 8.792], [3.881, 0.548, 12.402], [0.466, 3.497, 6.82], [2.461, 7.602, 8.771], [2.269, 0.694, 12.061], [6.526, 1.433, 5.728], [3.833, 4.358, 12.376], [8.234, 2.994, 7.482], [10.423, 9.308, 11.068], [9.153, 5.465, 6.752], [7.678, 4.866, 12.566], [9.182, 0.722, 16.148], [6.089, 9.77, 6.962], [8.918, 10.053, 11.128], [7.249, 9.847, 10.824], [8.081, 5.749, 9.07], [10.032, 6.856, 12.974], [2.247, 1.581, 10.69], [5.876, 3.805, 6.343], [1.206, 9.967, 11.865], [9.095, 5.615, 12.496], [6.063, 6.452, 10.404], [1.555, 3.046, 10.743], [10.291, 7.312, 8.065], [7.688, 7.738, 7.54], [4.943, 3.433, 7.653], [9.134, 9.629, 15.98], [8.811, 6.591, 7.873], [9.366, 3.856, 6.6], [3.839, 0.305, 6.298], [3.992, 8.171, 10.893], [5.399, 0.698, 6.695], [2.439, 4.084, 11.56], [4.563, 2.626, 15.624], [7.322, 4.265, 11.05], [3.378, 4.441, 13.939], [0.078, 2.396, 13.057], [7.738, 2.035, 13.914], [5.242, 8.067, 8.752], [9.142, 1.595, 13.157], [1.487, 1.571, 13.2], [3.756, 8.474, 9.324], [8.5, 3.417, 5.21], [6.584, 8.789, 8.13], [6.358, 0.772, 11.11], [0.165, 3.661, 14.026], [1.533, 9.385, 7.149], [3.312, 3.668, 7.443], [7.314, 9.8, 9.179], [7.048, 8.268, 15.318], [0.505, 9.265, 9.542], [5.182, 1.82, 7.885], [8.691, 8.118, 15.601], [9.423, 1.318, 17.643], [5.282, 1.432, 12.232], [1.046, 8.33, 8.328], [9.315, 7.673, 14.193], [8.237, 8.766, 24.941], [4.739, -0.299, 26.469], [1.722, 3.146, 16.185], [1.582, 4.869, 14.678], [4.816, 6.18, 22.641], [3.91, 0.978, 19.874], [1.086, 5.779, 16.383], [1.191, 6.136, 22.106], [9.719, 1.875, 22.39], [9.985, 4.634, 24.66], [1.233, 3.514, 24.945], [2.987, -0.622, 24.657], [2.986, 4.625, 24.651], [10.058, 3.225, 20.82], [9.987, -0.617, 24.649], [5.883, 0.822, 20.15], [2.544, 1.654, 22.535], [6.487, 6.101, 26.042], [1.235, -0.3, 26.47], [2.299, -0.406, 19.795], [3.342, 5.975, 19.033], [1.232, 2.142, 26.42], [6.574, 8.764, 20.677], [4.213, 2.286, 18.343], [4.732, 2.143, 26.424], [8.358, 4.463, 20.907], [2.985, 2.099, 24.463], [6.678, 3.272, 20.786], [6.371, 7.568, 22.387], [8.234, 4.953, 26.476], [0.878, 0.714, 22.354], [6.919, 5.865, 21.425], [1.295, 3.334, 22.855], [1.416, 5.249, 19.202], [9.986, 7.356, 24.463], [6.486, 7.355, 24.459], [6.278, 1.688, 22.001], [9.987, 6.104, 26.048], [4.736, 4.952, 26.465], [4.213, 0.762, 21.905], [9.987, 2.107, 24.462], [1.156, 8.385, 22.784], [2.987, 6.098, 26.038], [2.986, 7.351, 24.454], [9.988, 0.85, 26.043], [6.488, -0.618, 24.652], [6.487, 0.848, 26.047], [3.061, 7.14, 22.223], [8.071, 0.843, 22.16], [8.238, -0.3, 26.469], [1.236, 8.765, 24.941], [2.987, 0.848, 26.048], [10.365, 5.996, 17.884], [4.666, 8.591, 22.803], [8.236, 7.395, 26.415], [1.379, 4.227, 21.006], [4.736, 7.393, 26.413], [8.238, 2.142, 26.417], [4.736, 3.51, 24.944], [6.487, 4.63, 24.653], [8.237, 3.517, 24.947], [3.309, 7.624, 17.772], [2.667, 2.568, 20.712], [3.148, 7.641, 20.271], [1.238, 7.394, 26.414], [4.738, 8.764, 24.941], [1.395, 1.918, 18.499], [5.204, 4.682, 21.35], [1.238, 4.952, 26.471], [0.78, 7.944, 18.584], [6.481, 2.103, 24.466], [0.13, 1.323, 15.622], [4.49, 9.883, 18.612], [6.376, 3.711, 17.278], [7.958, 1.515, 15.441], [4.739, 3.389, 17.083], [4.599, 6.863, 15.609], [7.406, -0.39, 18.282], [3.718, 4.812, 17.152], [5.091, 5.2, 19.385], [2.254, 8.87, 18.482], [8.379, 8.21, 22.833], [3.202, 5.202, 21.087], [2.046, 9.869, 17.166], [7.067, 5.823, 17.838], [5.142, 7.73, 13.252], [5.976, 6.907, 14.66], [9.004, 7.106, 16.827], [8.436, 2.249, 10.284], [0.484, 2.428, 17.179], [6.061, 7.832, 18.259], [6.316, 1.376, 13.505], [4.342, 5.788, 11.909], [10.121, 7.4, 22.332], [9.398, 5.816, 22.124], [6.164, 9.322, 19.053], [10.088, 3.897, 17.486], [8.921, 5.427, 19.278], [7.657, 3.62, 13.593], [9.939, 8.066, 20.824], [0.933, 6.302, 13.506], [4.853, 3.204, 22.736]]}, "run_times": ["melt and quench of 2 cells with the learned potential PET-MAD, 64 runs (174 atoms): 2,402 to 5,936 s each on 4 vCPUs (AMD EPYC, Intel Xeon).", "r²SCAN relaxation, 128 runs (174 atoms): 200 to 1,229 s each on 16 vCPUs (AMD EPYC, Intel Xeon).", "HSE06 single point, 3 runs (174 atoms): 1,116 to 1,695 s each on 16 vCPUs (Intel Xeon)."]}